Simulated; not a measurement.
{"formula": "MgSn(SO4)3", "space_group": "R3c", "property": "spin–orbit splittings at the band edges", "method": {"name": "r²SCAN with spin–orbit coupling", "program": "dft", "known_error": "In our tests on 11 semiconductors with no atom heavier than tellurium, r²SCAN's split-off energies were typically 5% under the measured ones (in Carrier and Wei, arXiv:cond-mat/0403409), while its gaps are usually too narrow, and its spin splittings have had only one test against measurement (Sakano et al., arXiv:1205.3005)."}, "notes": ["The bands, and so the gap, were made self-consistent with spin–orbit coupling, with no atom moved.", "The remaining notes are on the crystal's structure and ground state.", "The gap in r²SCAN is typically 20 to 30% too narrow, by our tests."], "structure": {"cell": {"a": 8.653, "c": 21.857}, "sites": [["Mg", "6a", 0, 0, -0.0047], ["Sn", "6a", 0, 0, 0.208], ["S", "18b", -0.004, 0.2895, 0.1026], ["O", "18b", 0.0249, 0.1915, 0.7677], ["O", "18b", 0.0038, 0.1944, 0.0496], ["O", "18b", 0.1523, 0.4502, 0.8268], ["O", "18b", 0.1534, 0.4625, 0.109]], "relaxed_in": "r²SCAN", "starting_structure": "a calculated one from the Materials Project"}, "values": {"r²SCAN_gap_without_the_coupling_eV": 3.44, "r²SCAN_gap_with_the_coupling_eV": 3.44, "valence_top_at": "Γ", "conduction_bottom_at": "Γ", "valence_spin_splitting_meV": 0, "valence_spin_splitting_coefficient_α_eV_Å": "under 0.05", "conduction_spin_splitting_meV": 0, "conduction_spin_splitting_coefficient_α_eV_Å": "under 0.05"}, "ground_state": {"method": "r²SCAN", "program": "dft", "energy_above_hull_meV_per_atom": 0, "magnetic_order": "none"}, "notes_on_the_results": {"notes": ["Without the coupling, neither edge is a threefold level that lies clear of the other bands, so no split-off energy is given.", "Spins at the valence edge: the band's two branches lie within 1 meV of each other. Near Γ they have no splitting that is linear in k, or one with a coefficient under 0.05 eV Å.", "Spins at the conduction edge: the band's two branches lie within 1 meV of each other. Near Γ they have no splitting that is linear in k, or one with a coefficient under 0.05 eV Å."]}, "run_times": {"this_property": ["r²SCAN+SOC single point with band energies (34 atoms, 3×3×3 k-mesh, with a search for the band edges over many further k-points): 1.8 min on 16 vCPUs (AMD EPYC)."]}}